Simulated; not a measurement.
{"material": "Ir(001) on V₂C(110) (ζ-Fe₂N structure)", "family": "metal films on ceramics with which they would react", "design": {"metal": "Ir(001)", "substrate": "V2C(110)"}, "interface": "Ir(001) on V₂C(110) (ζ-Fe₂N structure)", "metal_structure": "fcc", "model": "A clean film on a clean face, at 0 K. It is strained to a common cell with at least six of its atoms to a layer, and never to a smaller one or a multiple of that, even where the two lattices match, so it usually meets the face at many different sites. The work of adhesion is the work to part them, or twice the metal's surface energy if that is less. The contact angle follows from it by the Young–Dupré equation.", "method": "r²SCAN+rVV10 with PAW at 450 eV, in the DFT code. The learned potential PET-MAD searched for the face's reconstruction and the film's placing, and DFT relaxed the lowest that it found, with the ceramic's lower half held and the film's outer layers rigid. There is no dipole correction. Each material's crystal and surface energy, and an insulator's band edges, were calculated once beforehand, and aren't among this design's timed runs.", "check_against_measurements": {"summary": "This method failed its check. On 45 pairs that would react, changes in the work of adhesion were 1.3 J/m² from those of liquid drops, mostly read at second hand, where 0.45 was allowed and predicting none gives 0.94. Under half of the large changes had the right sign. The drops' works were divided by 0.78, for temperature. A real drop lies on the products of its reaction, while this film lies on the unreacted crystal. The angle was not scored, and the height and any barrier are unchecked.", "properties": {}}, "caution": "Some of these results are doubtful; see the notes after them.", "work_of_adhesion_J_per_m2": 5.56, "work_to_part_J_per_m2": 5.56, "work_to_part_before_sides_relax_J_per_m2": 6.87, "work_to_part_by_PET_MAD_J_per_m2": 4.69, "given_back_as_sides_relax_J_per_m2": {"film": 0.63, "ceramic": 0.68}, "contact_angle_degrees": 56, "metal_surface_energy_J_per_m2": 3.55, "ceramic_surface_energy_mean_of_both_faces_J_per_m2": 3.64, "first_layer_above_highest_ceramic_atom_angstrom": 1.71, "first_layer_to_nearest_ceramic_atom": {"Ir–V": {"least_angstrom": 2.29, "mean_angstrom": 2.45, "film_atoms": 16, "film_atoms_near_the_least": 14, "near_means_within_angstrom": 0.35}, "Ir–C": {"least_angstrom": 2.02, "mean_angstrom": 3.16, "film_atoms": 16, "film_atoms_near_the_least": 2, "near_means_within_angstrom": 0.35}}, "in_the_top_angstrom_of_a_cell_of_the_bare_face": "4 V and 2 C", "area_angstrom2": 109.2, "film_principal_strains": [-0.0232, -0.05], "angle_as_laid_between_film_shortest_in_plane_bond_and_face_shortest_repeat_degrees": 44.2, "k_mesh": [4, 2, 1], "crystals": ["V₂C is indexed in Pbcn, with a = 4.503 Å, b = 5.727 Å, c = 4.994 Å, as DFT relaxed it. It started from the Crystallography Open Database's entry 1533881, which PET-MAD relaxed first."], "structure_relaxed_by_PET_MAD": {"cell_angstrom": [[-7.286, 0.0, 0.0], [0.0, -14.982, 0.0], [0.0, 0.0, 28.269]], "elements": ["V", "V", "V", "V", "V", "V", "V", "V", "V", "V", "V", "V", "C", "C", "C", "C", "C", "C", "C", "C", "C", "C", "C", "C", "V", "V", "V", "V", "V", "V", "V", "V", "V", "V", "V", "V", "V", "V", "V", "V", "V", "V", "V", "V", "V", "V", "V", "V", "C", "C", "C", "C", "C", "C", "C", "C", "C", "C", "C", "C", "V", "V", "V", "V", "V", "V", "V", "V", "V", "V", "V", "V", "V", "V", "V", "V", "V", "V", "V", "V", "V", "V", "V", "V", "C", "C", "C", "C", "C", "C", "C", "C", "C", "C", "C", "C", "V", "V", "V", "V", "V", "V", "V", "V", "V", "V", "V", "V", "Ir", "Ir", "Ir", "Ir", "Ir", "Ir", "Ir", "Ir", "Ir", "Ir", "Ir", "Ir", "Ir", "Ir", "Ir", "Ir", "Ir", "Ir", "Ir", "Ir", "Ir", "Ir", "Ir", "Ir", "Ir", "Ir", "Ir", "Ir", "Ir", "Ir", "Ir", "Ir", "Ir", "Ir", "Ir", "Ir", "Ir", "Ir", "Ir", "Ir", "Ir", "Ir", "Ir", "Ir", "Ir", "Ir", "Ir", "Ir", "Ir", "Ir", "Ir", "Ir", "Ir", "Ir", "Ir", "Ir", "Ir", "Ir", "Ir", "Ir", "Ir", "Ir", "Ir", "Ir"], "positions_angstrom": [[-3.346, -7.85, 5.5], [-3.346, -2.856, 5.5], [-3.346, -12.844, 5.5], [-6.988, -9.629, 5.5], [-6.988, -4.635, 5.5], [-6.988, -14.624, 5.5], [-4.463, -5.456, 6.363], [-4.463, -0.462, 6.363], [-4.463, -10.451, 6.363], [-0.82, -7.03, 6.362], [-0.82, -2.035, 6.362], [-0.82, -12.024, 6.362], [-6.268, -6.311, 5.989], [-6.268, -1.317, 5.989], [-6.268, -11.305, 5.989], [-2.626, -6.175, 5.989], [-2.626, -1.181, 5.989], [-2.626, -11.169, 5.989], [-0.141, -8.739, 7.144], [-0.141, -3.745, 7.144], [-0.141, -13.733, 7.144], [-3.784, -8.74, 7.144], [-3.784, -3.746, 7.144], [-3.784, -13.734, 7.144], [-1.968, -9.602, 7.074], [-1.968, -4.608, 7.074], [-1.968, -14.596, 7.074], [-5.611, -7.878, 7.074], [-5.611, -2.884, 7.074], [-5.611, -12.872, 7.074], [-3.015, -7.07, 7.968], [-3.015, -2.076, 7.968], [-3.015, -12.064, 7.968], [-6.658, -5.416, 7.967], [-6.658, -0.422, 7.967], [-6.658, -10.41, 7.967], [-0.512, -7.873, 8.883], [-0.512, -2.879, 8.883], [-0.512, -12.867, 8.883], [-4.155, -9.606, 8.883], [-4.155, -4.612, 8.883], [-4.155, -14.6, 8.883], [-1.57, -5.373, 9.702], [-1.57, -0.379, 9.702], [-1.57, -10.367, 9.702], [-5.213, -7.112, 9.702], [-5.213, -2.118, 9.702], [-5.213, -12.106, 9.702], [-7.048, -6.242, 9.756], [-7.048, -1.248, 9.756], [-7.048, -11.237, 9.756], [-3.406, -6.242, 9.756], [-3.406, -1.248, 9.756], [-3.406, -11.237, 9.756], [-0.92, -8.752, 10.658], [-0.918, -3.753, 10.65], [-0.911, -13.738, 10.661], [-4.562, -8.732, 10.652], [-4.561, -3.734, 10.658], [-4.554, -13.728, 10.662], [-6.39, -9.62, 10.709], [-6.386, -4.621, 10.698], [-6.381, -14.598, 10.692], [-2.744, -7.864, 10.698], [-2.745, -2.866, 10.705], [-2.739, -12.869, 10.691], [-3.799, -5.358, 11.532], [-3.799, -0.37, 11.554], [-3.793, -10.352, 11.526], [-0.158, -7.128, 11.533], [-0.148, -2.134, 11.525], [-0.161, -12.113, 11.558], [-5.062, -7.827, 12.393], [-5.031, -2.837, 12.415], [-5.022, -12.798, 12.424], [-1.392, -9.646, 12.42], [-1.421, -4.657, 12.392], [-1.375, -14.668, 12.421], [-6.106, -5.383, 13.261], [-6.049, -0.295, 13.266], [-6.126, -10.348, 13.284], [-2.465, -7.092, 13.272], [-2.474, -2.129, 13.287], [-2.412, -12.189, 13.267], [-4.267, -6.175, 13.3], [-4.27, -1.208, 13.376], [-4.276, -11.191, 13.294], [-0.623, -6.307, 13.3], [-0.623, -1.291, 13.29], [-0.635, -11.273, 13.386], [-5.526, -8.743, 14.182], [-5.468, -3.725, 14.132], [-5.367, -13.676, 14.173], [-1.835, -8.754, 14.135], [-1.875, -3.737, 14.176], [-1.723, -13.791, 14.169], [-3.732, -9.557, 14.244], [-3.637, -4.604, 14.504], [-3.563, -14.609, 14.47], [-7.291, -7.877, 14.505], [-7.364, -2.923, 14.249], [-7.21, -12.856, 14.475], [-1.062, -5.348, 14.951], [-0.753, -0.357, 15.061], [-1.419, -10.452, 15.041], [-4.719, -7.126, 14.949], [-5.032, -2.036, 15.034], [-4.382, -12.13, 15.066], [-9.406, -4.407, 17.023], [-7.508, -2.573, 16.763], [-9.584, -7.88, 15.907], [-7.609, -6.374, 16.983], [-5.933, -4.623, 15.895], [-11.259, -2.68, 16.98], [-9.382, -11.909, 16.878], [-7.61, -9.864, 16.976], [-5.763, -8.131, 17.017], [-11.266, -6.147, 16.992], [-9.534, -15.722, 16.821], [-7.56, -13.746, 16.942], [-5.878, -11.799, 16.842], [-11.142, -9.95, 16.762], [-5.738, -15.609, 16.891], [-11.204, -13.765, 16.936], [-11.24, -4.394, 18.968], [-9.364, -2.514, 18.863], [-11.175, -8.132, 18.828], [-9.392, -6.275, 18.881], [-7.533, -4.399, 18.831], [-5.772, -2.531, 18.863], [-11.217, -11.871, 18.832], [-9.411, -10.002, 18.864], [-7.596, -8.141, 18.958], [-5.752, -6.261, 18.887], [-11.24, -15.648, 18.924], [-9.405, -13.782, 18.877], [-7.598, -11.868, 18.926], [-5.718, -10.019, 18.871], [-7.579, -15.644, 18.834], [-5.761, -13.734, 18.879], [-9.399, -4.395, 20.852], [-7.577, -2.522, 20.852], [-9.399, -8.141, 20.852], [-7.577, -6.268, 20.852], [-5.756, -4.395, 20.852], [-11.22, -2.522, 20.852], [-9.399, -11.886, 20.852], [-7.577, -10.013, 20.852], [-5.756, -8.141, 20.852], [-11.22, -6.268, 20.852], [-9.399, -15.632, 20.852], [-7.577, -13.759, 20.852], [-5.756, -11.886, 20.852], [-11.22, -10.013, 20.852], [-5.756, -15.632, 20.852], [-11.22, -13.759, 20.852], [-11.22, -4.395, 22.769], [-9.399, -2.522, 22.769], [-11.22, -8.141, 22.769], [-9.399, -6.268, 22.769], [-7.577, -4.395, 22.769], [-5.756, -2.522, 22.769], [-11.22, -11.886, 22.769], [-9.399, -10.013, 22.769], [-7.577, -8.141, 22.769], [-5.756, -6.268, 22.769], [-11.22, -15.632, 22.769], [-9.399, -13.759, 22.769], [-7.577, -11.886, 22.769], [-5.756, -10.013, 22.769], [-7.577, -15.632, 22.769], [-5.756, -13.759, 22.769]]}, "structure_relaxed_by_DFT": {"cell_angstrom": [[-7.286, 0.0, 0.0], [0.0, -14.982, 0.0], [0.0, 0.0, 28.269]], "elements": ["V", "V", "V", "V", "V", "V", "V", "V", "V", "V", "V", "V", "C", "C", "C", "C", "C", "C", "C", "C", "C", "C", "C", "C", "V", "V", "V", "V", "V", "V", "V", "V", "V", "V", "V", "V", "V", "V", "V", "V", "V", "V", "V", "V", "V", "V", "V", "V", "C", "C", "C", "C", "C", "C", "C", "C", "C", "C", "C", "C", "V", "V", "V", "V", "V", "V", "V", "V", "V", "V", "V", "V", "V", "V", "V", "V", "V", "V", "V", "V", "V", "V", "V", "V", "C", "C", "C", "C", "C", "C", "C", "C", "C", "C", "C", "C", "V", "V", "V", "V", "V", "V", "V", "V", "V", "V", "V", "V", "Ir", "Ir", "Ir", "Ir", "Ir", "Ir", "Ir", "Ir", "Ir", "Ir", "Ir", "Ir", "Ir", "Ir", "Ir", "Ir", "Ir", "Ir", "Ir", "Ir", "Ir", "Ir", "Ir", "Ir", "Ir", "Ir", "Ir", "Ir", "Ir", "Ir", "Ir", "Ir", "Ir", "Ir", "Ir", "Ir", "Ir", "Ir", "Ir", "Ir", "Ir", "Ir", "Ir", "Ir", "Ir", "Ir", "Ir", "Ir", "Ir", "Ir", "Ir", "Ir", "Ir", "Ir", "Ir", "Ir", "Ir", "Ir", "Ir", "Ir", "Ir", "Ir", "Ir", "Ir"], "positions_angstrom": [[-3.346, -7.85, 5.5], [-3.346, -2.856, 5.5], [-3.346, -12.844, 5.5], [-6.988, -9.629, 5.5], [-6.988, -4.635, 5.5], [-6.988, -14.624, 5.5], [-4.463, -5.456, 6.363], [-4.463, -0.462, 6.363], [-4.463, -10.451, 6.363], [-0.82, -7.03, 6.362], [-0.82, -2.035, 6.362], [-0.82, -12.024, 6.362], [-6.268, -6.311, 5.989], [-6.268, -1.317, 5.989], [-6.268, -11.305, 5.989], [-2.626, -6.175, 5.989], [-2.626, -1.181, 5.989], [-2.626, -11.169, 5.989], [-0.141, -8.739, 7.144], [-0.141, -3.745, 7.144], [-0.141, -13.733, 7.144], [-3.784, -8.74, 7.144], [-3.784, -3.746, 7.144], [-3.784, -13.734, 7.144], [-1.968, -9.602, 7.074], [-1.968, -4.608, 7.074], [-1.968, -14.596, 7.074], [-5.611, -7.878, 7.074], [-5.611, -2.884, 7.074], [-5.611, -12.872, 7.074], [-3.015, -7.07, 7.968], [-3.015, -2.076, 7.968], [-3.015, -12.064, 7.968], [-6.658, -5.416, 7.967], [-6.658, -0.422, 7.967], [-6.658, -10.41, 7.967], [-0.512, -7.873, 8.883], [-0.512, -2.879, 8.883], [-0.512, -12.867, 8.883], [-4.155, -9.606, 8.883], [-4.155, -4.612, 8.883], [-4.155, -14.6, 8.883], [-1.57, -5.373, 9.702], [-1.57, -0.379, 9.702], [-1.57, -10.367, 9.702], [-5.213, -7.112, 9.702], [-5.213, -2.118, 9.702], [-5.213, -12.106, 9.702], [-7.048, -6.242, 9.756], [-7.048, -1.248, 9.756], [-7.048, -11.237, 9.756], [-3.406, -6.242, 9.756], [-3.406, -1.248, 9.756], [-3.406, -11.237, 9.756], [-0.91, -8.757, 10.655], [-0.91, -3.758, 10.642], [-0.902, -13.738, 10.661], [-4.553, -8.728, 10.643], [-4.553, -3.729, 10.654], [-4.544, -13.73, 10.661], [-6.377, -9.621, 10.708], [-6.374, -4.622, 10.7], [-6.371, -14.593, 10.694], [-2.732, -7.863, 10.7], [-2.734, -2.865, 10.708], [-2.728, -12.874, 10.694], [-3.784, -5.351, 11.519], [-3.788, -0.378, 11.558], [-3.784, -10.352, 11.505], [-0.141, -7.136, 11.519], [-0.141, -2.135, 11.504], [-0.146, -12.108, 11.558], [-5.078, -7.805, 12.361], [-5.033, -2.843, 12.416], [-5.032, -12.77, 12.398], [-1.392, -9.646, 12.416], [-1.436, -4.686, 12.359], [-1.388, -14.701, 12.398], [-6.096, -5.41, 13.235], [-6.073, -0.279, 13.232], [-6.144, -10.344, 13.252], [-2.453, -7.081, 13.237], [-2.501, -2.145, 13.251], [-2.431, -12.211, 13.234], [-4.253, -6.174, 13.282], [-4.307, -1.211, 13.396], [-4.296, -11.175, 13.267], [-0.611, -6.316, 13.283], [-0.653, -1.315, 13.266], [-0.665, -11.279, 13.396], [-5.519, -8.725, 14.114], [-5.478, -3.76, 14.125], [-5.376, -13.645, 14.127], [-1.836, -8.732, 14.126], [-1.875, -3.765, 14.11], [-1.732, -13.828, 14.128], [-3.736, -9.542, 14.212], [-3.651, -4.604, 14.504], [-3.598, -14.586, 14.472], [-7.296, -7.886, 14.503], [-7.377, -2.948, 14.208], [-7.242, -12.886, 14.473], [-1.075, -5.368, 14.942], [-0.697, -0.388, 15.048], [-1.47, -10.444, 15.053], [-4.718, -7.119, 14.942], [-5.114, -2.048, 15.054], [-4.34, -12.106, 15.049], [-9.354, -4.38, 16.996], [-7.464, -2.554, 16.724], [-9.561, -7.873, 15.902], [-7.576, -6.368, 16.952], [-5.916, -4.623, 15.899], [-11.204, -2.64, 16.923], [-9.353, -11.901, 16.859], [-7.56, -9.866, 16.924], [-5.71, -8.124, 16.994], [-11.223, -6.131, 16.955], [-9.449, -15.696, 16.839], [-7.522, -13.716, 16.913], [-5.805, -11.789, 16.841], [-11.105, -9.947, 16.724], [-5.71, -15.583, 16.863], [-11.165, -13.769, 16.912], [-11.201, -4.366, 18.905], [-9.334, -2.503, 18.849], [-11.135, -8.128, 18.811], [-9.352, -6.255, 18.855], [-7.492, -4.376, 18.811], [-5.733, -2.506, 18.826], [-11.188, -11.86, 18.801], [-9.376, -9.998, 18.827], [-7.558, -8.138, 18.903], [-5.71, -6.249, 18.856], [-11.201, -15.627, 18.887], [-9.373, -13.761, 18.845], [-7.559, -11.858, 18.887], [-5.691, -10.001, 18.851], [-7.546, -15.626, 18.802], [-5.73, -13.724, 18.845], [-9.362, -4.38, 20.835], [-7.54, -2.507, 20.835], [-9.362, -8.125, 20.835], [-7.54, -6.252, 20.835], [-5.719, -4.38, 20.835], [-11.183, -2.507, 20.835], [-9.362, -11.871, 20.835], [-7.54, -9.998, 20.835], [-5.719, -8.125, 20.835], [-11.183, -6.252, 20.835], [-9.362, -15.616, 20.835], [-7.54, -13.743, 20.835], [-5.719, -11.871, 20.835], [-11.183, -9.998, 20.835], [-5.719, -15.616, 20.835], [-11.183, -13.743, 20.835], [-11.183, -4.38, 22.752], [-9.362, -2.507, 22.752], [-11.183, -8.125, 22.752], [-9.362, -6.252, 22.752], [-7.54, -4.38, 22.752], [-5.719, -2.507, 22.752], [-11.183, -11.871, 22.752], [-9.362, -9.998, 22.752], [-7.54, -8.125, 22.752], [-5.719, -6.252, 22.752], [-11.183, -15.616, 22.752], [-9.362, -13.743, 22.752], [-7.54, -11.871, 22.752], [-5.719, -9.998, 22.752], [-7.54, -15.616, 22.752], [-5.719, -13.743, 22.752]]}, "notes_on_the_results": {"known_limit": "The work to part is the strained film's, while the metal's surface energy is the unstrained one. The contact angle, the cap on the work of adhesion and any interface energy therefore mix the two, and may be biased where the strain changes the film's area by over 5%, as it does in this cell. The size of that bias wasn't calculated. ", "warnings": ["Relaxed from where they part, the two sides would give 5.62 J/m². The work to part is less, since a side lies lower when it's relaxed as it was first made.", "By PET-MAD's energies of known phases, these two would react, by 0.30 eV an atom. This is their contact before any new phase has grown."]}, "run_times": ["search of a film's placings with PET-MAD (172 atoms): 238 s on 16 vCPUs (AMD EPYC).", "r²SCAN+rVV10 relaxation of a slab, 5 runs (64 to 172 atoms): 61 to 1,530 s each on 16 vCPUs (Intel Xeon)."]}